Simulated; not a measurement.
{"material": "amorphous SiO₂/largely crystalline HfO₂ with an oxide layer of Sr, at 10.9×10¹⁴ cations/cm²", "family": "thinner and thicker dipole layers between amorphous silica and largely crystalline hafnia", "design": {"dopant": "Sr", "codopant": null, "share": 50, "cations": 12}, "added_cations_1e14_per_cm2": {"Sr": 10.88}, "method": "Learned potentials made this structure. NEP89 quenched the two films, and PET-MAD relaxed them, and then, with every mass set to 25 u, melted the middle of the stack at 5000 K, held it at 3200 K for 4.5 ps, cooled it to 1400 K in 9 ps and then to 100 K, and relaxed it. r²SCAN at 500 eV (PAW, Γ point, dipole correction) then relaxed it for up to 12 steps, towards 0.12 eV/Å. Atoms tagged 0 stayed where the potentials put them, and those tagged 2 moved as one body. The undoped stacks' and crystalline oxides' values were calculated beforehand in the DFT code, with the same PAW files. A threshold shift is the vacuum step of a blank, which is the same stack with a layer of HfO₂, less this stack's. The blank's layer has as many cations as this one. What HSE06 adds to the blank is taken from a blank with eight. No cell was tested for whether bonds still join the silica to the hafnia.", "check_against_measurements": "At this dose the method failed its check. With La, Al and Y, mean shifts from the blank were 0.37 V off, where predicting no shift gives 0.29, though the three came out in the measured order. From the stack with no layer, which wasn't the check's zero, they were 0.20 V off. The measured values were interpolated or scaled from other doses, and the other elements and quantities are unchecked at this one. Measured with Sr alone, in other stacks: the most negative of five caps of unknown dose (Kirsch et al., Applied Physics Letters, 2008), whose shifts were 0.25 to 0.6 V in size (Sivasubramani et al., VLSI Symposium 2007).", "limits": "There is no silicon channel, gate metal or fixed charge, and the layer was put at the interface by hand. The potentials have no explicit long-range electrostatics. PET-MAD's energies favour large dipoles more than r²SCAN's do, so it probably exaggerates differences between layers. The slab's free faces can set its gap. The melt's height is fixed by an assumed volume for each oxide, which the added thickness mostly repeats.", "note": "This is one small glass. Its step scatters from glass to glass by 0.6 to 1.2 V, depending on the layer, so only the mean of many is a prediction. A state's shares are as the DFT code divides it among the atoms, and another division would give other shares.", "zero_of_the_shifts": "The blank only adds HfO₂ to HfO₂, which should shift nothing, yet its vacuum step lies 0.41 ± 0.05 V from that of the stack with no layer, for an unknown cause. So the zero of these shifts is unsure by about that much, and those from the blank were mostly more negative than the measured ones.", "threshold_shift_of_all_cells_V": {"mean": -1.608, "standard_error": 0.092, "cells": 128, "mean_from_the_stack_with_no_layer": -1.198}, "r2SCAN": {"vacuum_step_hafnia_less_silica_eV": 0.338, "slab_gap_eV": 3.718, "highest_filled_state_shares": {"O": 0.95, "Si": 0.0, "Hf": 0.02, "Sr": 0.03}, "lowest_empty_state_shares": {"O": 0.68, "Si": 0.16, "Hf": 0.0, "Sr": 0.16}, "threshold_shift_V": -1.691, "largest_force_left_eV_per_angstrom": 0.107, "dopants": {"Sr": {"effective_coordination_number": 5.09, "oxygen_bond_angstrom": 2.524, "share_of_its_oxygens_on_Si": 0.6, "share_of_its_oxygens_on_Hf": 0.42}}, "Si_O_Si_bridges": 39, "oxygens_on_one_Si": 18, "O_O_bonds": 0}, "structure_from_the_learned_potentials": {"cell_angstrom": [10.5, 10.5, 30.0], "elements": "O O O O Si Si O Si Si Si Si O O Si O O O O Si O O O Si O O O Si Si O Si Si Si Si O O O O Si O O O Si O Si O O O O Si O O O O O O Si Si O Si O O O O O Si O O O O Si O O Hf O O O O O O O O O O O O O O Hf O Hf O Hf O O Hf O O O O O Hf Hf O Hf O O O O O Hf O Hf Hf Hf O Hf O Hf O Hf O O O O O O Hf Hf Hf O Hf O O O Hf Hf Hf O O O O Hf Hf O Sr Sr Sr O O Sr O O O O O Sr Sr O Sr Sr O Sr O Sr Sr O Sr O", "tags": "111001101011111101001001001001000101011101111011100000110100111010100101112111121122211222112212121121212222222112221212121211122212112121121112111111111111111111111111", "positions_angstrom": [[1.561, 4.504, 10.974], [10.409, 7.999, 11.773], [3.958, 4.642, 12.314], [1.158, 9.436, 7.106], [10.282, 9.322, 7.913], [7.146, 6.736, 12.277], [1.156, 8.899, 17.692], [3.871, 9.848, 6.421], [3.432, 1.62, 14.437], [7.702, 5.45, 6.372], [3.49, 0.386, 9.372], [4.223, 7.211, 10.665], [0.806, 6.798, 9.662], [9.387, 8.969, 12.603], [9.14, 9.191, 16.974], [9.364, 3.032, 13.217], [6.388, 6.367, 6.173], [5.896, 9.828, 13.061], [8.786, 3.986, 8.765], [4.925, 8.612, 6.251], [10.283, 4.466, 9.065], [4.45, 1.598, 8.742], [5.206, 7.167, 6.934], [6.465, 1.324, 11.591], [5.641, 7.363, 8.499], [8.546, 9.056, 5.333], [5.166, 8.527, 13.757], [4.771, 2.083, 7.229], [7.656, 3.997, 5.638], [1.091, 5.211, 9.586], [1.164, 9.407, 5.495], [3.706, 4.853, 7.829], [9.131, 0.048, 5.736], [4.786, 5.02, 9.121], [3.899, 6.18, 6.893], [8.07, 3.339, 10.033], [9.299, 10.493, 7.365], [8.404, 4.164, 13.882], [1.548, 4.613, 13.564], [5.074, 8.345, 15.305], [9.624, 7.906, 7.452], [0.702, 8.21, 10.417], [3.703, 8.63, 12.979], [10.151, 8.228, 17.77], [2.132, 0.969, 9.931], [0.422, 7.996, 5.087], [1.851, 1.476, 14.028], [6.587, 6.231, 10.786], [5.316, 6.448, 9.778], [3.931, 3.467, 6.997], [6.352, 2.299, 7.097], [4.395, 0.877, 6.186], [0.125, 0.099, 5.029], [2.744, 9.601, 5.236], [9.247, 10.471, 12.017], [2.422, 5.031, 12.311], [9.46, 7.758, 5.817], [2.171, 8.773, 10.768], [7.792, 2.586, 6.443], [8.871, 6.288, 5.596], [7.903, 5.401, 12.798], [6.993, 3.43, 14.253], [8.008, 8.088, 12.291], [8.246, 1.367, 5.454], [5.193, 0.441, 12.027], [8.867, 2.793, 7.654], [4.23, 1.36, 12.972], [2.251, 5.004, 8.528], [7.91, 5.144, 7.978], [3.162, 7.861, 11.671], [3.472, 9.816, 8.009], [10.396, 9.324, 9.508], [4.469, 0.673, 20.658], [0.342, 9.556, 21.152], [1.412, 9.471, 24.968], [5.519, 6.47, 20.66], [9.538, 8.002, 19.27], [8.16, 0.931, 19.304], [5.522, 1.288, 18.957], [6.654, 5.972, 24.971], [3.049, 9.547, 21.278], [7.234, 0.91, 16.437], [1.726, 7.72, 23.151], [9.469, 9.475, 24.918], [9.466, 5.98, 24.926], [8.24, 2.419, 21.408], [0.171, 2.462, 20.789], [5.506, 0.723, 24.539], [4.256, 4.23, 22.958], [8.098, 5.976, 23.449], [5.462, 9.197, 20.452], [3.818, 7.671, 20.708], [4.256, 0.723, 22.953], [6.982, 4.225, 23.155], [5.302, 5.954, 18.472], [6.981, 0.724, 23.155], [3.131, 5.864, 21.413], [4.212, 5.983, 24.916], [8.399, 6.292, 21.262], [3.359, 4.804, 18.98], [5.51, 4.224, 24.543], [6.919, 2.517, 19.838], [6.98, 7.724, 23.157], [4.261, 4.157, 20.858], [1.729, 0.723, 23.151], [9.508, 0.724, 22.965], [9.468, 2.474, 24.92], [6.655, 9.474, 24.971], [1.727, 4.226, 23.145], [2.844, 9.472, 23.435], [4.213, 9.475, 24.908], [9.556, 0.676, 20.799], [1.616, 9.673, 19.572], [0.264, 0.722, 24.546], [9.508, 4.226, 22.966], [5.506, 7.724, 24.543], [1.744, 7.637, 19.953], [0.264, 4.223, 24.546], [8.455, 3.836, 19.202], [0.262, 7.721, 24.549], [10.131, 1.394, 16.161], [1.41, 5.969, 24.969], [8.197, 9.383, 21.322], [1.411, 2.476, 24.962], [5.562, 2.398, 21.287], [3.101, 2.518, 21.11], [8.889, 0.597, 17.431], [2.847, 5.974, 23.438], [8.096, 9.474, 23.447], [4.214, 2.475, 24.907], [9.591, 4.106, 20.821], [6.655, 2.474, 24.967], [3.771, 0.554, 15.619], [0.152, 0.502, 18.998], [8.098, 2.474, 23.445], [10.348, 7.45, 21.012], [2.845, 2.476, 23.433], [3.112, 0.409, 19.101], [0.855, 4.303, 17.728], [9.509, 7.721, 22.965], [0.358, 5.575, 20.475], [1.839, 5.938, 18.039], [7.079, 7.827, 20.472], [4.256, 7.722, 22.955], [0.941, 2.01, 11.865], [5.553, 2.664, 16.586], [8.442, 5.386, 17.372], [5.771, 4.162, 19.41], [5.839, 5.141, 16.772], [8.136, 0.915, 9.99], [3.989, 7.505, 18.623], [9.21, 4.923, 15.071], [5.826, 7.097, 13.171], [3.755, 3.089, 15.039], [6.944, 7.188, 18.578], [5.032, 9.681, 17.354], [7.99, 1.084, 14.037], [2.258, 6.68, 12.318], [1.766, 2.55, 19.033], [6.069, 3.682, 11.669], [9.928, 8.937, 14.11], [1.182, 10.153, 15.484], [10.388, 6.788, 17.104], [0.486, 6.617, 14.61], [0.815, 3.372, 15.425], [4.465, 10.345, 10.667], [4.367, 5.489, 14.857], [2.455, 6.122, 16.225]]}, "structure_after_r2SCAN": {"cell_angstrom": [10.5, 10.5, 30.0], "elements": "O O O O Si Si O Si Si Si Si O O Si O O O O Si O O O Si O O O Si Si O Si Si Si Si O O O O Si O O O Si O Si O O O O Si O O O O O O Si Si O Si O O O O O Si O O O O Si O O Hf O O O O O O O O O O O O O O Hf O Hf O Hf O O Hf O O O O O Hf Hf O Hf O O O O O Hf O Hf Hf Hf O Hf O Hf O Hf O O O O O O Hf Hf Hf O Hf O O O Hf Hf Hf O O O O Hf Hf O Sr Sr Sr O O Sr O O O O O Sr Sr O Sr Sr O Sr O Sr Sr O Sr O", "tags": "111001101011111101001001001001000101011101111011100000110100111010100101112111121122211222112212121121212222222112221212121211122212112121121112111111111111111111111111", "positions_angstrom": [[1.372, 4.427, 10.877], [10.344, 8.01, 11.751], [3.764, 4.542, 12.167], [1.158, 9.436, 7.106], [10.282, 9.322, 7.913], [7.199, 6.752, 12.136], [0.515, 8.656, 17.425], [3.871, 9.848, 6.421], [3.183, 1.421, 14.256], [7.702, 5.45, 6.372], [3.471, 0.367, 9.346], [4.142, 7.121, 10.579], [0.749, 6.804, 9.61], [9.243, 8.994, 12.48], [8.46, 9.04, 16.773], [9.302, 2.972, 12.895], [6.388, 6.367, 6.173], [5.784, 9.726, 13.044], [8.786, 3.986, 8.765], [4.925, 8.612, 6.251], [10.277, 4.501, 8.889], [4.45, 1.598, 8.742], [5.206, 7.167, 6.934], [6.374, 1.192, 11.523], [5.641, 7.363, 8.499], [8.546, 9.056, 5.333], [5.135, 8.359, 13.709], [4.771, 2.083, 7.229], [7.656, 3.997, 5.638], [1.036, 5.223, 9.516], [1.164, 9.407, 5.495], [3.706, 4.853, 7.829], [9.131, 0.048, 5.736], [4.809, 4.98, 9.076], [3.899, 6.18, 6.893], [8.075, 3.33, 10.021], [9.299, 10.493, 7.365], [8.341, 4.153, 13.47], [1.379, 4.536, 13.46], [4.972, 8.116, 15.24], [9.624, 7.906, 7.452], [0.657, 8.199, 10.407], [3.679, 8.405, 12.926], [9.491, 8.0, 17.463], [2.099, 0.956, 9.831], [0.422, 7.996, 5.087], [1.634, 1.248, 13.774], [6.556, 6.137, 10.727], [5.299, 6.412, 9.748], [3.931, 3.467, 6.997], [6.352, 2.299, 7.097], [4.395, 0.877, 6.186], [0.125, 0.099, 5.029], [2.744, 9.601, 5.236], [9.212, 10.506, 11.907], [2.232, 4.934, 12.2], [9.46, 7.758, 5.817], [2.134, 8.742, 10.755], [7.792, 2.586, 6.443], [8.871, 6.288, 5.596], [8.272, 5.642, 12.619], [6.832, 3.578, 13.519], [7.872, 8.206, 11.94], [8.246, 1.367, 5.454], [5.106, 0.314, 11.979], [8.867, 2.793, 7.654], [4.106, 1.244, 12.854], [2.251, 5.004, 8.528], [7.91, 5.144, 7.978], [3.082, 7.738, 11.606], [3.472, 9.816, 8.009], [10.384, 9.338, 9.501], [3.851, 0.351, 20.414], [-0.243, 9.208, 20.87], [0.799, 9.108, 24.685], [4.925, 6.032, 20.38], [8.928, 7.686, 18.975], [7.641, 0.577, 19.029], [5.004, 0.822, 18.746], [6.041, 5.61, 24.688], [2.454, 9.189, 20.991], [7.083, 1.258, 16.196], [1.113, 7.358, 22.868], [8.857, 9.113, 24.636], [8.853, 5.617, 24.643], [7.656, 2.06, 21.137], [-0.42, 2.155, 20.535], [4.894, 0.36, 24.257], [3.644, 3.867, 22.675], [7.486, 5.613, 23.166], [4.852, 8.779, 20.178], [3.218, 7.293, 20.444], [3.644, 0.36, 22.67], [6.369, 3.862, 22.872], [4.765, 5.573, 18.23], [6.368, 0.361, 22.872], [2.524, 5.496, 21.125], [3.6, 5.62, 24.633], [7.792, 5.919, 20.977], [2.81, 4.487, 18.694], [4.898, 3.862, 24.26], [6.371, 2.129, 19.582], [6.368, 7.362, 22.875], [3.692, 3.81, 20.576], [1.117, 0.36, 22.868], [8.896, 0.362, 22.682], [8.855, 2.111, 24.637], [6.042, 9.112, 24.688], [1.114, 3.864, 22.863], [2.232, 9.109, 23.152], [3.6, 9.113, 24.625], [8.992, 0.354, 20.547], [1.042, 9.357, 19.308], [-0.349, 0.36, 24.263], [8.895, 3.864, 22.683], [4.893, 7.361, 24.261], [1.154, 7.295, 19.625], [-0.348, 3.86, 24.264], [7.873, 3.482, 18.941], [-0.351, 7.359, 24.266], [10.04, 1.152, 16.08], [0.798, 5.606, 24.686], [7.606, 9.002, 21.04], [0.798, 2.114, 24.679], [4.982, 2.047, 21.016], [2.519, 2.167, 20.818], [8.569, 0.472, 17.201], [2.234, 5.611, 23.155], [7.484, 9.112, 23.164], [3.601, 2.112, 24.624], [8.994, 3.798, 20.56], [6.042, 2.111, 24.684], [3.505, 0.341, 15.426], [-0.368, 0.241, 18.781], [7.486, 2.111, 23.163], [9.725, 7.136, 20.72], [2.233, 2.113, 23.15], [2.522, 0.109, 18.843], [0.291, 4.117, 17.506], [8.896, 7.358, 22.682], [-0.245, 5.262, 20.213], [1.318, 5.73, 17.84], [6.482, 7.459, 20.238], [3.643, 7.36, 22.672], [0.743, 1.912, 11.697], [4.93, 2.299, 16.649], [7.99, 4.974, 17.049], [5.168, 3.718, 19.073], [5.395, 4.791, 16.547], [8.073, 0.888, 9.95], [3.399, 7.104, 18.355], [8.99, 4.619, 14.876], [5.918, 7.007, 13.109], [3.413, 2.893, 14.891], [6.293, 6.946, 18.318], [4.749, 9.124, 17.41], [7.78, 1.191, 13.824], [2.106, 6.582, 12.163], [1.145, 2.27, 18.757], [5.771, 3.533, 11.368], [9.624, 8.878, 14.023], [1.018, 9.952, 15.331], [9.771, 6.586, 16.766], [0.062, 6.466, 14.411], [0.572, 3.194, 15.236], [4.408, 10.242, 10.598], [3.994, 5.277, 14.686], [1.972, 5.92, 16.029]]}, "run_times": ["melt and quench of 2 cells with the learned potential PET-MAD, 64 runs (168 atoms): 3,206 to 5,577 s each on 4 vCPUs (AMD EPYC, Intel Xeon).", "r²SCAN relaxation, 128 runs (168 atoms): 98 to 1,326 s each on 16 vCPUs (AMD EPYC, Intel Xeon).", "HSE06 single point, 4 runs (168 atoms): 426 to 1,154 s each on 16 vCPUs (AMD EPYC, Intel Xeon)."]}